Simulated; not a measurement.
{"formula": "BaCuInS3", "space_group": "Cmcm", "property": "effective masses", "method": {"name": "r²SCAN without spin–orbit coupling or phonons, as the bare bands' conductivity masses, averaged over each edge's carriers at 300 K", "program": "The DFT code and BoltzTraP2 26.3.1"}, "notes": ["A carrier's mass is the harmonic mean over directions.", "The distance to the next band is the least at one k-point, among the states within 0.1 eV of the edge.", "The remaining notes are on the crystal's structure and ground state.", "r²SCAN puts Cu's and Ag's filled d levels too high, so such a compound's gap is typically 0.6 to 1.1 eV too narrow, and can close."], "caution": "Some of these results are doubtful; see the notes after them.", "values": {"electron_mass_mₑ": 0.31, "electron_masses_by_direction_mₑ": {"along a": 0.26, "along b": 0.32, "along c": 0.4}, "electron_density_of_states_mass_mₑ": 0.29, "effective_density_of_conduction_states_at_300_K_per_cm3": 3.9e+18, "conduction_bottom_at": "Γ", "distance_to_the_next_conduction_band_eV": 1.14, "hole_mass_mₑ": 2.0, "hole_masses_by_direction_mₑ": {"along a": 0.85, "along c": 3.6, "along b": 26}, "hole_density_of_states_mass_mₑ": 3.8, "effective_density_of_valence_states_at_300_K_per_cm3": 1.9e+20, "valence_top_at": "Γ", "distance_to_the_next_valence_band_eV": 0.01}, "structure": {"cell": {"a": 3.962, "b": 13.2, "c": 10.195}, "sites": [["Ba", "4c", 0, 0.2548, 0.25], ["Cu", "4c", 0, 0.5375, 0.25], ["In", "4a", 0, 0, 0], ["S", "4c", 0, 0.9388, 0.25], ["S", "8f", 0, 0.3712, 0.5538]], "relaxed_in": "r²SCAN", "starting_structure": "a calculated one from the Alexandria database"}, "ground_state": {"method": "r²SCAN", "program": "dft", "energy_above_hull_meV_per_atom": 46, "magnetic_order": "none"}, "notes_on_the_results": {"notes": ["The gap of these bands, 0.69 eV, is well under HSE06's with spin–orbit coupling, 1.44, so a light band's mass is probably too light."], "on_the_method": {"known_error": "These bands' gap is far from HSE06's, which our tests don't cover, and a light band's mass can then be off by a factor of two or more."}}, "run_times": {"this_property": ["r²SCAN single point with band energies, 2 runs (12 atoms, 96 k-points): 14 s (bands at 1 k-point) and 22 s (bands at 50 k-points) on 4 vCPUs (AMD EPYC).", "r²SCAN single point with band energies, 5 runs (12 atoms, 96 k-points): from 9 s (bands at 59 k-points) to 23 s (bands at 320 k-points) on 16 vCPUs (AMD EPYC), summing to 78 s.", "BoltzTraP2, band interpolation and Boltzmann transport (12 atoms, 7 bands, 518 irreducible k-points): 19 s on 4 vCPUs (AMD EPYC).", "Together these used 24 vCPU-minutes."]}}